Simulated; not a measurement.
{"formula": "Ba2Mg12Si7", "space_group": "P-3", "property": "effective masses", "method": {"name": "r²SCAN without spin–orbit coupling or phonons, as the bare bands' conductivity masses, averaged over each edge's carriers at 300 K", "program": "The DFT code and BoltzTraP2 26.3.1", "known_error": "In our tests against HSE06 with spin–orbit coupling, r²SCAN's mean masses were 8% off for the electrons of 12 semiconductors and 13% off for the holes of nine, which were mostly too light."}, "notes": ["A carrier's mass is the harmonic mean over directions.", "The distance to the next band is the least at one k-point, among the states within 0.1 eV of the edge."], "caution": "The crystal's structure or ground state is in some doubt; see the notes after the results.", "structure": {"cell": {"a": 11.033, "c": 4.412}, "sites": [["Ba", "2d", "1/3", "2/3", 0.2426], ["Mg", "6g", 0.0509, 0.4291, 0.7481], ["Mg", "6g", 0.1111, 0.2542, 0.2402], ["Si", "1a", 0, 0, 0], ["Si", "6g", 0.1123, 0.7038, 0.7446]], "relaxed_in": "r²SCAN", "starting_structure": "a calculated one from the Alexandria database"}, "values": {"electron_mass_mₑ": 0.52, "electron_masses_by_direction_mₑ": {"in the ab plane": 0.62, "along c": 0.4}, "electron_density_of_states_mass_mₑ": 1.4, "effective_density_of_conduction_states_at_300_K_per_cm3": 4.1e+19, "conduction_bottom_at": "L", "distance_to_the_next_conduction_band_eV": 0.22, "hole_mass_mₑ": 0.68, "hole_masses_by_direction_mₑ": {"in the ab plane": 1.8, "along c": 0.3}, "hole_density_of_states_mass_mₑ": 0.89, "effective_density_of_valence_states_at_300_K_per_cm3": 2.1e+19, "valence_top_at": "Γ", "distance_to_the_next_valence_band_eV": 0.04}, "ground_state": {"method": "r²SCAN", "program": "dft", "energy_above_hull_meV_per_atom": 15, "magnetic_order": "none"}, "notes_on_the_results": {"notes": ["The remaining notes are on the crystal's structure and ground state.", "Another structure of this formula, one built by analogy with a form of Ba₂Mg₁₂Pt₇, in space group P-6, lies 10 meV per atom below the crystal.", "In r²SCAN, a gap as narrow as this crystal's is often half the real one, or less."]}, "run_times": {"this_property": ["r²SCAN single point with band energies, 6 runs (21 atoms, 60 k-points): from 12 s (bands at 30 k-points) to 47 s (bands at 320 k-points) on 16 vCPUs (AMD EPYC), summing to 3.4 min.", "BoltzTraP2, band interpolation and Boltzmann transport (21 atoms, 7 bands, 713 irreducible k-points): 18 s on 4 vCPUs (Intel Xeon).", "Together these used 56 vCPU-minutes."]}}